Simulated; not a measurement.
{"material": "amorphous SiO₂/largely crystalline HfO₂ with an oxide layer of 50% Be and 50% Ti", "family": "dipole layers between amorphous silica and largely crystalline hafnia", "design": {"dopant": "Ti", "codopant": "Be", "share": 50}, "added_cations_1e14_per_cm2": {"Be": 3.63, "Ti": 3.63}, "method": "Learned potentials made this structure. NEP89 quenched the two films, and PET-MAD relaxed them, and then, with every mass set to 25 u, melted the middle of the stack at 5000 K, held it at 3200 K for 4.5 ps, cooled it to 1400 K in 9 ps and then to 100 K, and relaxed it. r²SCAN at 500 eV (PAW, Γ point, dipole correction) then relaxed it for up to 12 steps, towards 0.12 eV/Å. Atoms tagged 0 stayed where the potentials put them, and those tagged 2 moved as one body. The undoped stacks' and crystalline oxides' values were calculated beforehand in the DFT code, with the same PAW files. A threshold shift is the vacuum step of a blank, which is the same stack with a layer of HfO₂, less this stack's.", "check_against_measurements": "This method missed its check: for six elements, differences between mean shifts were 0.32 V off, where 0.25 was allowed and predicting no change gives 0.44. That supports a large change's direction, and not its size. The other quantities are unchecked. No measured shift was compared for Be. Measured with Ti alone, in other stacks: about +0.25 V for 1 nm of its oxide (Maeng et al., Applied Physics Letters 96, 082905, 2010).", "limits": "There is no silicon channel, gate metal or fixed charge, and the layer was put at the interface by hand. The potentials have no explicit long-range electrostatics. PET-MAD's energies favour large dipoles more than r²SCAN's do, so it probably exaggerates differences between layers. The slab's free faces can set its gap. The melt's height is fixed by an assumed volume for each oxide, which the added thickness mostly repeats.", "note": "This is one small glass. Its step scatters from glass to glass by 0.6 to 1.2 V, depending on the layer, so only the mean of many is a prediction. A state's shares are as the DFT code divides it among the atoms, and another division would give other shares.", "zero_of_the_shifts": "The blank only adds HfO₂ to HfO₂, which should shift nothing, yet its vacuum step lies 0.26 ± 0.05 V from that of the stack with no layer, for an unknown cause. So the zero of these shifts is unsure by about that much, and those from the blank were mostly more negative than the measured ones.", "threshold_shift_of_all_cells_V": {"mean": 0.081, "standard_error": 0.068, "cells": 128, "mean_from_the_stack_with_no_layer": 0.345}, "r2SCAN": {"vacuum_step_hafnia_less_silica_eV": -1.792, "slab_gap_eV": 1.503, "highest_filled_state_shares": {"O": 0.92, "Si": 0.06, "Hf": 0.0, "Be": 0.0, "Ti": 0.02}, "lowest_empty_state_shares": {"O": 0.19, "Si": 0.01, "Hf": 0.0, "Be": 0.0, "Ti": 0.79}, "threshold_shift_V": 0.375, "largest_force_left_eV_per_angstrom": 0.055, "dopants": {"Be": {"effective_coordination_number": 3.18, "oxygen_bond_angstrom": 1.58, "share_of_its_oxygens_on_Si": 0.55, "share_of_its_oxygens_on_Hf": 0.45}, "Ti": {"effective_coordination_number": 4.83, "oxygen_bond_angstrom": 1.92, "share_of_its_oxygens_on_Si": 0.37, "share_of_its_oxygens_on_Hf": 0.53}}, "Si_O_Si_bridges": 40, "oxygens_on_one_Si": 16, "O_O_bonds": 0}, "structure_from_the_learned_potentials": {"cell_angstrom": [10.5, 10.5, 28.0], "elements": "O O O O O O Si O O O O O Si Si O O Si O O Si O O Si Si O O O Si O Si Si O O O O O Si O O O Si O O Si Si Si O Si Si Si Si Si O O Si Si O O O O O Si O O Si O O O O O O O Hf O Hf Hf O Hf Hf Hf O Hf O O O O O O O Hf Hf O Hf Hf O O O O Hf O O O Hf O O O O Hf O O O O O Hf O O O Hf Hf Hf O Hf O O O Hf Hf O O O O O O O O O O Hf Hf O O O Hf O O Be O Be Ti Ti Ti Be O Ti O O O O O O O Be O O", "tags": "11011101000011110100001111110101011001101010001011111001111110011000000121112121222212212121211121221121211211122111211112222122112212222121112211111111111111111111", "positions_angstrom": [[8.992, 0.777, 11.229], [6.346, 10.022, 11.909], [5.738, 10.232, 6.152], [3.912, 3.805, 9.059], [4.07, 5.612, 10.883], [4.223, 0.588, 10.724], [6.43, 6.566, 7.381], [0.832, 4.499, 12.672], [1.25, 0.537, 7.266], [0.655, 1.933, 5.145], [3.642, 8.702, 6.591], [6.142, 5.999, 8.902], [6.602, 2.866, 13.057], [4.971, 6.578, 9.858], [10.07, 1.256, 8.887], [8.819, 0.734, 15.559], [0.728, 7.141, 7.782], [2.153, 1.678, 9.418], [9.621, 7.134, 5.235], [8.644, 1.46, 8.12], [10.139, 5.967, 7.539], [3.02, 0.403, 5.473], [3.134, 4.226, 10.311], [9.653, 9.93, 11.853], [7.663, 3.024, 11.859], [8.704, 8.493, 11.662], [7.739, 6.465, 12.635], [3.15, 2.288, 15.397], [0.461, 9.756, 5.04], [9.229, 6.984, 12.242], [0.999, 1.764, 8.302], [1.569, 4.781, 10.167], [2.16, 6.698, 7.129], [0.969, 7.482, 9.359], [9.86, 5.986, 11.145], [4.944, 6.432, 6.666], [1.363, 0.512, 5.649], [7.905, 2.314, 9.31], [9.935, 3.32, 10.744], [7.773, 0.113, 7.894], [3.276, 0.476, 9.433], [8.379, 9.39, 5.723], [4.597, 5.493, 15.621], [7.14, 9.61, 6.78], [4.124, 10.233, 6.53], [3.674, 7.267, 7.301], [5.377, 1.962, 12.556], [10.28, 2.947, 6.13], [2.332, 4.016, 13.053], [0.283, 4.639, 11.136], [1.634, 8.541, 10.385], [8.65, 2.318, 10.769], [8.636, 3.685, 15.945], [0.056, 8.493, 7.186], [9.87, 8.713, 5.733], [4.991, 0.436, 12.137], [0.508, 9.425, 11.151], [2.572, 7.814, 11.53], [3.022, 3.37, 11.741], [2.729, 2.281, 16.999], [9.8, 10.142, 13.414], [9.252, 5.818, 6.183], [8.962, 2.128, 6.668], [5.445, 7.567, 11.064], [8.046, 2.2, 15.683], [9.746, 4.379, 5.539], [3.961, 7.389, 8.896], [6.796, 8.162, 7.444], [7.65, 5.815, 6.588], [4.055, 0.388, 8.023], [0.745, 3.134, 7.445], [2.488, 9.578, 9.535], [5.161, 6.691, 21.43], [0.255, 4.568, 17.801], [3.622, 9.386, 15.083], [8.726, 5.458, 17.11], [5.16, 2.807, 22.903], [6.977, 8.153, 18.838], [3.41, 4.103, 22.533], [0.857, 7.413, 15.079], [1.661, 2.807, 22.906], [6.912, 9.354, 22.531], [10.411, 0.324, 21.145], [6.91, 2.853, 20.949], [10.285, 9.531, 17.227], [5.163, 8.059, 22.901], [5.16, 10.499, 22.955], [10.33, 6.917, 16.853], [3.409, 2.852, 20.948], [10.295, 2.909, 18.831], [3.411, 9.353, 22.531], [8.63, 1.62, 19.303], [6.908, 4.103, 22.533], [1.561, 0.135, 17.096], [5.484, 9.427, 18.906], [3.017, 4.756, 18.306], [3.411, 0.325, 21.141], [6.817, 6.537, 17.409], [8.659, 6.689, 21.431], [10.414, 8.104, 20.945], [3.502, 9.967, 17.16], [1.674, 2.052, 19.332], [10.411, 9.351, 22.532], [4.63, 2.856, 15.205], [3.412, 5.576, 21.144], [1.681, 9.492, 18.853], [5.111, 1.718, 19.316], [1.66, 6.689, 21.429], [10.427, 1.506, 17.458], [7.808, 6.224, 15.223], [7.244, 1.779, 17.087], [8.661, 8.058, 22.902], [8.66, 10.5, 22.96], [6.846, 2.782, 18.834], [1.586, 9.15, 15.606], [5.456, 7.449, 13.474], [10.412, 2.851, 20.951], [8.733, 0.209, 17.656], [10.345, 8.225, 18.802], [3.505, 2.836, 18.784], [2.953, 7.553, 14.239], [5.162, 1.44, 21.43], [3.412, 8.102, 20.946], [1.66, 5.249, 22.956], [5.16, 5.249, 22.958], [4.837, 5.848, 17.61], [1.661, 1.439, 21.433], [8.662, 2.808, 22.906], [8.37, 4.105, 18.599], [5.388, 4.006, 18.22], [8.657, 5.249, 22.959], [6.909, 5.575, 21.143], [1.339, 6.796, 19.233], [6.914, 8.104, 20.945], [1.66, 8.057, 22.9], [6.913, 0.327, 21.143], [1.662, 10.498, 22.958], [3.65, 8.709, 18.785], [10.41, 4.103, 22.535], [6.253, 4.371, 13.705], [7.62, 9.005, 16.96], [8.791, 6.833, 19.128], [8.663, 1.44, 21.434], [10.408, 5.575, 21.145], [2.195, 3.163, 14.401], [3.266, 6.022, 14.908], [7.256, 2.086, 14.295], [8.67, 10.181, 14.392], [1.666, 5.818, 17.69], [3.885, 6.974, 12.463], [6.69, 8.331, 12.453], [7.253, 5.648, 13.884], [7.542, 9.012, 14.2], [6.909, 7.956, 15.631], [5.152, 6.933, 19.331], [10.229, 7.183, 13.49], [1.886, 5.82, 15.73], [5.219, 8.394, 15.875], [8.649, 9.415, 19.226], [3.293, 5.326, 13.401], [2.704, 0.761, 15.138], [5.098, 4.249, 14.845], [3.257, 7.181, 17.504], [4.221, 10.123, 13.304]]}, "structure_after_r2SCAN": {"cell_angstrom": [10.5, 10.5, 28.0], "elements": "O O O O O O Si O O O O O Si Si O O Si O O Si O O Si Si O O O Si O Si Si O O O O O Si O O O Si O O Si Si Si O Si Si Si Si Si O O Si Si O O O O O Si O O Si O O O O O O O Hf O Hf Hf O Hf Hf Hf O Hf O O O O O O O Hf Hf O Hf Hf O O O O Hf O O O Hf O O O O Hf O O O O O Hf O O O Hf Hf Hf O Hf O O O Hf Hf O O O O O O O O O O Hf Hf O O O Hf O O Be O Be Ti Ti Ti Be O Ti O O O O O O O Be O O", "tags": "11011101000011110100001111110101011001101010001011111001111110011000000121112121222212212121211121221121211211122111211112222122112212222121112211111111111111111111", "positions_angstrom": [[8.898, 0.818, 11.207], [6.279, 10.066, 11.89], [5.738, 10.232, 6.152], [3.866, 3.961, 9.02], [4.008, 5.648, 10.9], [4.148, 0.553, 10.716], [6.43, 6.566, 7.381], [0.712, 4.587, 12.597], [1.25, 0.537, 7.266], [0.655, 1.933, 5.145], [3.642, 8.702, 6.591], [6.142, 5.999, 8.902], [6.481, 2.927, 12.961], [4.947, 6.553, 9.848], [10.068, 1.259, 8.89], [8.64, 0.764, 15.473], [0.728, 7.141, 7.782], [2.164, 1.713, 9.4], [9.621, 7.134, 5.235], [8.644, 1.46, 8.12], [10.139, 5.967, 7.539], [3.02, 0.403, 5.473], [3.047, 4.297, 10.269], [9.554, 9.958, 11.809], [7.556, 3.088, 11.778], [8.593, 8.525, 11.596], [7.638, 6.487, 12.572], [2.969, 2.319, 15.305], [0.461, 9.756, 5.04], [9.115, 7.003, 12.144], [0.999, 1.764, 8.302], [1.482, 4.839, 10.106], [2.16, 6.698, 7.129], [0.93, 7.485, 9.361], [9.727, 6.02, 11.026], [4.944, 6.432, 6.666], [1.363, 0.512, 5.649], [7.876, 2.344, 9.259], [9.87, 3.342, 10.71], [7.773, 0.113, 7.894], [3.238, 0.471, 9.407], [8.379, 9.39, 5.723], [4.436, 5.514, 15.54], [7.14, 9.61, 6.78], [4.124, 10.233, 6.53], [3.674, 7.267, 7.301], [5.262, 2.006, 12.48], [10.28, 2.947, 6.13], [2.196, 4.068, 12.978], [0.181, 4.693, 11.054], [1.559, 8.581, 10.362], [8.574, 2.36, 10.734], [8.496, 3.724, 15.875], [0.056, 8.493, 7.186], [9.87, 8.713, 5.733], [4.916, 0.457, 12.124], [0.413, 9.451, 11.114], [2.507, 7.869, 11.505], [2.899, 3.417, 11.678], [2.531, 2.328, 16.9], [9.684, 10.137, 13.375], [9.252, 5.818, 6.183], [8.962, 2.128, 6.668], [5.405, 7.582, 11.037], [7.9, 2.249, 15.591], [9.746, 4.379, 5.539], [3.961, 7.389, 8.896], [6.796, 8.162, 7.444], [7.65, 5.815, 6.588], [4.055, 0.388, 8.023], [0.745, 3.134, 7.445], [2.405, 9.602, 9.487], [4.934, 6.743, 21.324], [0.037, 4.63, 17.737], [3.448, 9.426, 15.048], [8.544, 5.516, 17.038], [4.933, 2.859, 22.797], [6.754, 8.216, 18.735], [3.184, 4.155, 22.427], [0.72, 7.443, 14.981], [1.434, 2.86, 22.8], [6.685, 9.406, 22.425], [10.184, 0.376, 21.039], [6.684, 2.905, 20.843], [10.075, 9.589, 17.139], [4.936, 8.111, 22.795], [4.934, 10.552, 22.849], [10.17, 6.984, 16.757], [3.182, 2.904, 20.842], [10.072, 2.951, 18.723], [3.184, 9.406, 22.425], [8.407, 1.666, 19.202], [6.682, 4.155, 22.427], [1.352, 0.188, 17.002], [5.262, 9.478, 18.816], [2.807, 4.805, 18.217], [3.184, 0.377, 21.035], [6.607, 6.588, 17.331], [8.432, 6.742, 21.325], [10.187, 8.156, 20.839], [3.305, 10.028, 17.087], [1.452, 2.093, 19.226], [10.184, 9.403, 22.426], [4.452, 2.882, 15.11], [3.185, 5.628, 21.038], [1.471, 9.543, 18.755], [4.89, 1.771, 19.215], [1.434, 6.741, 21.323], [10.215, 1.566, 17.352], [7.624, 6.242, 15.161], [7.056, 1.838, 16.974], [8.434, 8.11, 22.796], [8.434, 10.552, 22.854], [6.622, 2.828, 18.72], [1.409, 9.176, 15.543], [5.385, 7.452, 13.459], [10.185, 2.903, 20.845], [8.519, 0.249, 17.558], [10.142, 8.276, 18.698], [3.286, 2.889, 18.685], [2.831, 7.583, 14.194], [4.935, 1.492, 21.324], [3.185, 8.155, 20.84], [1.434, 5.301, 22.85], [4.934, 5.301, 22.852], [4.632, 5.895, 17.516], [1.434, 1.492, 21.327], [8.435, 2.861, 22.8], [8.134, 4.154, 18.494], [5.166, 4.05, 18.111], [8.43, 5.301, 22.853], [6.682, 5.628, 21.037], [1.144, 6.85, 19.141], [6.688, 8.156, 20.84], [1.434, 8.11, 22.794], [6.686, 0.38, 21.037], [1.435, 10.551, 22.852], [3.43, 8.745, 18.69], [10.183, 4.155, 22.429], [6.096, 4.416, 13.616], [7.404, 9.06, 16.867], [8.588, 6.874, 19.012], [8.436, 1.493, 21.328], [10.182, 5.628, 21.039], [2.02, 3.188, 14.303], [3.104, 6.054, 14.842], [7.137, 2.147, 14.193], [8.535, 10.189, 14.332], [1.46, 5.864, 17.587], [3.807, 7.01, 12.436], [6.603, 8.362, 12.406], [7.095, 5.689, 13.807], [7.422, 9.026, 14.158], [6.702, 7.969, 15.556], [4.92, 6.992, 19.229], [10.12, 7.202, 13.381], [1.716, 5.828, 15.638], [5.022, 8.408, 15.848], [8.436, 9.455, 19.133], [3.166, 5.359, 13.349], [2.514, 0.794, 15.044], [4.931, 4.276, 14.747], [3.039, 7.23, 17.39], [4.155, 10.158, 13.303]]}, "run_times": ["melt and quench of 2 cells with the learned potential PET-MAD, 64 runs (164 atoms): 2,217 to 6,527 s each on 4 vCPUs (AMD EPYC, Intel Xeon).", "r²SCAN relaxation, 128 runs (164 atoms): 104 to 839 s each on 16 vCPUs (AMD EPYC, Intel Xeon).", "HSE06 single point, 4 runs (164 atoms): 380 to 562 s each on 16 vCPUs (AMD EPYC)."]}